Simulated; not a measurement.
{"formula": "HgGeSe", "space_group": "Pmn2_1", "property": "surface energy and band edges", "of": {"face": "(0 0 1)", "terminations": ["Ge, with Se at 0.33 Å beneath it as cut", "Hg, with Se at 1.71 Å beneath it as cut"]}, "method": {"name": "r²SCAN+rVV10 on a slab", "program": "dft"}, "notes": ["The slab's two sides differ, so its energy and stress are their means, and any pair of numbers is in the order of the terminations.", "The slab is bare and stoichiometric. A learned potential (PET-OMat) chose its cut.", "The values leave out spin–orbit coupling."], "caution": "Some of these results are doubtful; see the notes after them.", "values": {"mean_surface_energy_J_per_m2": null, "ionisation_energy_eV": null, "electron_affinity_eV": null}, "structure": {"cell": {"a": 3.644, "b": 7.457, "c": 5.806}, "sites": [["Hg", "2a", 0, 0.0284, 0], ["Ge", "2a", 0, 0.6318, 0.353], ["Se", "2a", 0, 0.6026, 0.7954]], "relaxed_in": "r²SCAN+rVV10", "starting_structure": "a calculated one from the Alexandria database", "slab": {"atoms": 24, "thickness_A": 23.2, "surface_cell": {"a": 3.64, "b": 7.46, "gamma": 90.0}}}, "ground_state": {"method": "r²SCAN+rVV10", "program": "dft", "energy_above_hull_meV_per_atom": 83, "magnetic_order": "none"}, "notes_on_the_results": {"notes": ["As cut, the slab seems to have an electric field inside, from a polar cut or from charge that passes between its sides, and it wasn't relaxed. Another termination of this face needn't have one. Such a field tilts a slab's levels, and makes its energy depend on its thickness. So its figures are unreliable, and none is given as a value.", "The cut breaks 3.7 Ge–Se (2.58 Å) and 3.7 Hg–Se (3.39 Å) bonds per nm², besides 7.4 Hg–Ge (3.24 Å), 7.4 Hg–Hg (3.45 Å) and 3.7 Ge–Se (3.25 Å) contacts, for the two new faces together.", "The remaining notes are on the crystal's structure and ground state.", "The crystal's relaxation moved far from the starting structure.", "Another structure of this formula, one from Alexandria in space group P2_1/m, lies 12 meV per atom below the crystal.", "In r²SCAN+rVV10, a gap as narrow as this crystal's is often half the real one, or less."], "on_the_method": {"known_error": "None applies, since it gives no value."}}, "run_times": {"this_property": ["The learned potential PET-OMat, first guess at the structure, which DFT may not use (6 atoms): 15 s on 4 vCPUs (AMD EPYC).", "The learned potential PET-OMat, screening and relaxations of candidate slabs, 5 runs (at most 128 atoms): from 44 s (1 face) to 4.3 min (12 faces) on 16 vCPUs (AMD EPYC), summing to 7.8 min.", "r²SCAN+rVV10 single point, 22 runs: from 10 s (18 atoms, 40 k-points, cell with vacuum) to 4.0 min (42 atoms, 60 k-points, cell with vacuum) on 16 vCPUs, summing to 28 min.", "r²SCAN+rVV10 single point, 10 runs: from 15 s (12 atoms, 15 k-points, cell with vacuum) to 49 s (18 atoms, 40 k-points, cell with vacuum) on 4 vCPUs (Intel Xeon), summing to 4.4 min.", "r²SCAN+rVV10 relaxation in a fixed cell, 4 runs (28 k-points, cell with vacuum): from 14 s (12 atoms, 7 steps) to 28 s (18 atoms, 4 steps) on 16 vCPUs, summing to 83 s.", "r²SCAN+rVV10 single point with band energies, 2 runs (18 atoms, 40 k-points, bands at 33 k-points, cell with vacuum): 17 to 40 s each on 16 vCPUs.", "r²SCAN+rVV10 single point with band energies, 2 runs (6 atoms, bands at 1 k-point): 12 s (108 k-points) and 13 s (128 k-points) on 4 vCPUs (Intel Xeon).", "HSE06 single point with band energies (6 atoms, 108 k-points, bands at 6 k-points): 49 s on 16 vCPUs (Intel Xeon).", "HSE06 single point, 2 runs (12 atoms, 15 k-points, cell with vacuum): 16 to 40 s each on 16 vCPUs.", "Together these used 11 vCPU-hours.", "These runs were for 10 cuts of its faces together."]}}